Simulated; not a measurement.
{"formula": "LiNbO3", "space_group": "R3c", "property": "a dopant's or impurity's charge states, levels and formation energy", "of": {"defect": "interstitial Cl"}, "series": ["Guests between the atoms in LiNbO3 (R3c)", "Cl between the atoms in different crystals"], "results": {"r²SCAN": {"method": {"name": "r²SCAN supercell at one k-point, searched from several starting structures in PBEsol, corrected for its size, and set against HSE06's band edges, with the energies of the states that are stable or nearly so from a larger supercell of 190 atoms", "program": "VASP 6.6.1 for the supercells and the alignment of the band edges, and our DFT code for the host's permittivities, gap in HSE06 and competing phases, with our own scripts for the search, the relaxations and the size correction", "known_error": "As it's run here, against 10 measured levels of interstitials (all in Si or Ge), this method was 0.08 eV off on average, or 7% of the gap (18% at worst), where guessing mid-gap is 27% off. Any that it didn't find in the gap (2) count as at its edge. That passed our mark. The tests of the method as it's run here weren't blind: the calculation, and our rules for which values count, were refined after results on those cases had been seen, though nothing was fitted to them. Formation energies were checked only for 8 interstitial 3d metals in Si, and were 0.43 eV (16%) from measured ones on average, and mostly too low.", "formation_energies": "They are VASP's, all lowered by 0.09 eV, which is our DFT code's difference from it on single points at a charge of +1, each with its own elements. That is because VASP's PAW files here are lighter."}, "values": {"host_band_gap_in_HSE06_eV": 5.03, "stable_charges": [5, 3, 1, -1], "further_charges_may_be_stable": true, "transition_levels": [{"charges": "+5/+3", "above_valence_band_eV": 1.48, "below_conduction_band_eV": 3.55}, {"charges": "+3/+1", "above_valence_band_eV": 1.97, "below_conduction_band_eV": 3.06}, {"charges": "+1/-1", "above_valence_band_eV": 2.78, "below_conduction_band_eV": 2.25}], "formation_energy_with_fermi_level_at_valence_band_top_eV": {"+5": -4.53, "+4": -2.53, "+3": -1.57, "+2": 0.55, "+1": 2.37, "0": 5.68, "-1": 7.93}, "formation_energy_with_fermi_level_in_mid_gap_eV": 4.88, "growth_for_these_energies": {"favours_the_defect": "most", "chemical_potentials_from_elements_at_0_K_eV": {"Cl": -1.2}, "in_equilibrium_with": ["Cl₂ gas at 1000 K and 1 bar"]}}, "bader_charges": {"method": "Bader's partition of r²SCAN's density in our DFT code, on VASP's structures and spins, in units of e. They are usually much smaller than formal charges.", "by_the_cell's_charge": {"+5": {"guest": 1.9, "nearest_neighbours": [{"element": "O", "count": 3, "mean_charge": -0.93, "in_the_perfect_crystal": -1.26}]}, "+3": {"guest": 1.01, "nearest_neighbours": [{"element": "O", "count": 2, "mean_charge": -0.92, "in_the_perfect_crystal": -1.26}]}, "+1": {"guest": 0.21, "nearest_neighbours": [{"element": "O", "count": 2, "mean_charge": -1.09, "in_the_perfect_crystal": -1.26}]}, "−1": {"guest": -0.65, "nearest_neighbours": [{"element": "Li", "count": 2, "mean_charge": 0.89, "in_the_perfect_crystal": 0.91}, {"element": "Nb", "count": 3, "mean_charge": 2.82, "in_the_perfect_crystal": 2.87}, {"element": "O", "count": 2, "mean_charge": -1.24, "in_the_perfect_crystal": -1.26}]}}}, "second_code": {"method": "Our DFT code repeated the stable states in r²SCAN as single points on VASP's structures and spins, with its own PAW files and its own energies of the elements. It then searched each for a lower electronic state, with the spin free and the atoms held. The structures, the band edges, any change in a larger supercell and any hydrogen-like estimate are taken from the first calculation, so those aren't checked.", "levels_above_valence_band": {"(+5/+3)": {"VASP_eV": 1.48, "dft_eV": 1.47, "difference_as_percent_of_the_gap": -0.1}, "(+3/+1)": {"VASP_eV": 1.97, "dft_eV": 1.98, "difference_as_percent_of_the_gap": 0.3}, "(+1/−1)": {"VASP_eV": 2.78, "dft_eV": 2.8, "difference_as_percent_of_the_gap": 0.4}}, "formation_energy_from_the_elements_in_mid_gap": {"VASP_eV": 3.77, "dft_eV": 3.68, "difference_as_percent": -2.3}, "search_by_charge": {"+5": "It found no state more than 0.05 eV lower.", "+3": "It found no state more than 0.05 eV lower.", "+1": "It found no state more than 0.05 eV lower.", "−1": "It found no state more than 0.05 eV lower."}}, "g0w0": {"method": "Our DFT code ran G₀W₀ from r²SCAN, without spin–orbit coupling, on the host's own cell, with a k-mesh of 3×3×3, and on the defect's closed shells, with the supercell's 80 sites and one k-point. A closed shell's quasiparticle gives the level with the atoms held, and our own code corrects that for the cell's size, taking its charge as a point. VASP's energy of the relaxation that follows is added where an electron leaves, and subtracted where one arrives. A level that takes several electrons at once is the mean of its steps. These levels weren't converged in the cell's size or checked against measurements, and a d or f level can depend strongly on the functional from which G₀W₀ starts.", "host's_gap_eV": 5.3, "levels": {"(+3/+1)": {"r²SCAN's_level_as_percent_of_HSE06's_gap": 39, "G₀W₀'s_level_above_its_valence_band_eV": 2.05, "as_percent_of_its_gap": 39, "steps": [{"from_charge": 3, "to_charge": 2, "G₀W₀'s_level_with_the_atoms_held_eV": 4.61, "r²SCAN's_relaxation_energy_eV": 2.07, "change_in_a_larger_supercell_eV": -0.1}, {"from_charge": 1, "to_charge": 2, "G₀W₀'s_level_with_the_atoms_held_eV": 0.61, "r²SCAN's_relaxation_energy_eV": 1.11, "change_in_a_larger_supercell_eV": -0.05}]}}}}, "HSE06": {"method": {"name": "HSE06 supercell at one k-point, with the atoms relaxed from where r²SCAN left them after a search in PBEsol, and corrected for its size, with r²SCAN's changes of energy in a larger supercell of 190 atoms", "program": "Our DFT code, after the semilocal runs in VASP 6.6.1, with our own scripts for the search, the relaxations and the size correction", "known_error": "As it's run here, against 9 measured levels of interstitials (all in Si or Ge), this method was 0.13 eV off on average, or 12% of the gap (28% at worst), where guessing mid-gap is 26% off. Any that it didn't find in the gap (2) count as at its edge. That missed our pass mark, since it lacked over a fifth of the levels. It gave no value for 1 more. The tests of the method as it's run here weren't blind: the calculation, and our rules for which values count, were refined after results on those cases had been seen, though nothing was fitted to them."}, "values": {"host_band_gap_eV": 5.13, "stable_charges": [5, 3, 1, -1], "further_charges_may_be_stable": true, "transition_levels": [{"charges": "+5/+3", "above_valence_band_eV": 1.58, "below_conduction_band_eV": 3.55}, {"charges": "+3/+1", "above_valence_band_eV": 2.03, "below_conduction_band_eV": 3.1}, {"charges": "+1/-1", "above_valence_band_eV": 2.91, "below_conduction_band_eV": 2.22}]}}, "DD-RSH-CAM": {"method": {"name": "DD-RSH-CAM supercell at one k-point, with the atoms relaxed from where r²SCAN left them after a search in PBEsol, and corrected for its size, with r²SCAN's changes of energy in a larger supercell of 190 atoms", "program": "Our DFT code, after the semilocal runs in VASP 6.6.1, with our own scripts for the search, the relaxations and the size correction", "known_error": "As it's run here, against 9 measured levels of interstitials (all in Si or Ge), this method was 0.23 eV off on average, or 20% of the gap (54% at worst), and mostly too high, where guessing mid-gap is 26% off. Any that it didn't find in the gap (2) count as at its edge. That missed our pass mark, since it lacked over a fifth of the levels. It gave no value for 1 more. The tests of the method as it's run here weren't blind: the calculation, and our rules for which values count, were refined after results on those cases had been seen, though nothing was fitted to them."}, "values": {"host_band_gap_eV": 6.19, "stable_charges": [5, 3, 1, -1], "further_charges_may_be_stable": true, "transition_levels": [{"charges": "+5/+3", "above_valence_band_eV": 2.31, "below_conduction_band_eV": 3.89}, {"charges": "+3/+1", "above_valence_band_eV": 2.73, "below_conduction_band_eV": 3.46}, {"charges": "+1/-1", "above_valence_band_eV": 3.64, "below_conduction_band_eV": 2.55}]}}}, "agreement": "The functionals r²SCAN, HSE06 and DD-RSH-CAM agree that this defect can turn positive (a donor level) or negative (an acceptor level), and that it is stable at a charge of +5, +3, +1 and −1. A level counts here however deep it is, and needn't dope the crystal. Further charges may be stable in each. Of the levels that can be compared, (+5/+3) differs most: r²SCAN, HSE06 and DD-RSH-CAM put it 29%, 31% and 37% of the way up their gaps, and differ by 8% of the gap. These results aren't independent: the hybrids start from r²SCAN's structures and spins, or from each other's, and try no other charge, and r²SCAN takes HSE06's band edges.", "formation_energy_from_the_elements_in_mid_gap": {"about": "The guest comes from its element at 0 K, and any atom that it replaces returns to its own, so no compound limits their chemical potentials. The Fermi level is in the middle of HSE06's gap, and each method has its own lowest charge there. The elements have r²SCAN's structures and magnetic orders in each method, but for weak moments and moves worth under 0.05 eV, and any change that r²SCAN found in a larger supercell is added in each. Unless it's noted otherwise, the r²SCAN and rev-vdW-DF2 values are VASP's, shifted by our DFT code's difference from it on single points in r²SCAN. The HSE06 value comes from the same code and supercells as its levels, with no dispersion forces. The rev-vdW-DF2 value comes from single points in VASP on r²SCAN's structures and spins, at each charge within 0.5 eV of the lowest in r²SCAN. HSE06's and rev-vdW-DF2's formation energies haven't been checked against measurements.", "r²SCAN": {"program": "VASP, shifted towards our DFT code", "charge": 1, "energy_eV": 3.68}, "HSE06": {"program": "our DFT code", "charge": 1, "energy_eV": 3.84, "by_charge_with_fermi_level_at_valence_band_top_eV": {"+5": -5.94, "+3": -2.79, "+1": 1.27, "−1": 7.09}}, "rev-vdW-DF2": {"program": "VASP, shifted towards our DFT code", "charge": 1, "energy_eV": 3.31}, "agreement": {"on_the_sign": "they agree", "spread_eV": 0.53, "spread_as_percent_of_the_mean_size": 15}}, "explaining_quantities": {"about": "These are for the first supercell, and the charges that came out stable, except those whose energy is only an estimate. Each functional relaxes from the last one's structure, and stops once it's predicted to gain under 8 meV more (16 in r²SCAN, after its first step), so distances may be a few hundredths of an Å off its own minimum, or still the last one's. One k-point can split bonds that should be equal, by as much as 6% for a soft centre in a narrow gap, and so a splitting of that size doesn't show a real distortion. A guest's move off its site may be false too. Orbitals are Kohn–Sham ones at the supercell's one k-point, which misses the band edges, and count from that functional's own valence-band top with no correction for the cell's charge, so they aren't transition levels. The nearest atoms needn't all be bonded.", "host_band_edges_on_r²SCAN's_structure_with_the_mean_potentials_aligned": {"r²SCAN": {"valence_band_top_eV": 0.0, "conduction_band_bottom_eV": 3.94}, "HSE06": {"valence_band_top_eV": -0.71, "conduction_band_bottom_eV": 4.32}}, "host_static_permittivity_in_r²SCAN_principal_values": [24.3, 39.6, 39.6], "r²SCAN": {"moments_and_shares": "within VASP's atomic spheres", "by_charge": {"+5": {"nearest_atoms_Å": {"O": [1.53, 1.54, 1.55, 2.47]}, "largest_move_of_a_host_atom_Å": 3.11, "the_cell's_moment_μB": 0, "highest_filled_orbital": {"eV": 0.03, "percent_on_the_guest": 4}, "lowest_empty_orbital": {"eV": 3.71, "percent_on_the_guest": 2}}, "+3": {"nearest_atoms_Å": {"O": [1.63, 1.64, 2.33, 2.79]}, "largest_move_of_a_host_atom_Å": 3.07, "the_cell's_moment_μB": 0, "highest_filled_orbital": {"eV": 0.36, "percent_on_the_guest": 34}, "lowest_empty_orbital": {"eV": 3.41, "percent_on_the_guest": 23}}, "+1": {"nearest_atoms_Å": {"O": [1.76, 2.03, 2.68], "Nb": [2.59]}, "largest_move_of_a_host_atom_Å": 3.02, "the_cell's_moment_μB": 0, "highest_filled_orbital": {"eV": 0.67, "percent_on_the_guest": 28}, "lowest_empty_orbital": {"eV": 3.65, "percent_on_the_guest": 1}}, "-1": {"nearest_atoms_Å": {"Li": [2.14, 2.47], "Nb": [2.43, 2.58], "O": [2.48, 2.58, 2.65]}, "largest_move_of_a_host_atom_Å": 1.63, "the_cell's_moment_μB": 0, "highest_filled_orbital": {"eV": 0.93, "percent_on_the_guest": 16}, "lowest_empty_orbital": {"eV": 3.73, "percent_on_the_guest": 0}}}}, "HSE06": {"moments_and_shares": "Hirshfeld's and Voronoi's, in our DFT code", "by_charge": {"+5": {"nearest_atoms_Å": {"O": [1.51, 1.52, 1.52, 2.5]}, "largest_move_of_a_host_atom_Å": 3.12, "the_cell's_moment_μB": 0, "highest_filled_orbital": {"eV": 0.07, "percent_on_the_guest": 6}, "lowest_empty_orbital": {"eV": 5.03, "percent_on_the_guest": 1}}, "+3": {"nearest_atoms_Å": {"O": [1.59, 1.6, 2.45, 2.77]}, "largest_move_of_a_host_atom_Å": 3.08, "the_cell's_moment_μB": 0, "highest_filled_orbital": {"eV": 0.43, "percent_on_the_guest": 35}, "lowest_empty_orbital": {"eV": 4.92, "percent_on_the_guest": 10}}, "+1": {"nearest_atoms_Å": {"O": [1.66, 2.29, 2.69, 2.74]}, "largest_move_of_a_host_atom_Å": 3.03, "the_cell's_moment_μB": 0, "highest_filled_orbital": {"eV": 0.91, "percent_on_the_guest": 35}, "lowest_empty_orbital": {"eV": 4.96, "percent_on_the_guest": 0}}, "-1": {"nearest_atoms_Å": {"Li": [2.13, 2.48], "Nb": [2.42, 2.56], "O": [2.43, 2.58, 2.65, 2.65]}, "largest_move_of_a_host_atom_Å": 1.57, "the_cell's_moment_μB": 0, "highest_filled_orbital": {"eV": 1.04, "percent_on_the_guest": 21}, "lowest_empty_orbital": {"eV": 5.02, "percent_on_the_guest": 1}}}}, "DD-RSH-CAM": {"moments_and_shares": "Hirshfeld's and Voronoi's, in our DFT code", "by_charge": {"+5": {"nearest_atoms_Å": {"O": [1.49, 1.49, 1.5, 2.51]}, "largest_move_of_a_host_atom_Å": 3.14, "the_cell's_moment_μB": 0, "highest_filled_orbital": {"eV": 0.14, "percent_on_the_guest": 11}, "lowest_empty_orbital": {"eV": 6.11, "percent_on_the_guest": 1}}, "+3": {"nearest_atoms_Å": {"O": [1.57, 1.58, 2.49, 2.76]}, "largest_move_of_a_host_atom_Å": 3.09, "the_cell's_moment_μB": 0, "highest_filled_orbital": {"eV": 0.59, "percent_on_the_guest": 39}, "lowest_empty_orbital": {"eV": 6.06, "percent_on_the_guest": 2}}, "+1": {"nearest_atoms_Å": {"O": [1.65, 2.42, 2.65, 2.79]}, "largest_move_of_a_host_atom_Å": 3.05, "the_cell's_moment_μB": 0, "highest_filled_orbital": {"eV": 1.17, "percent_on_the_guest": 44}, "lowest_empty_orbital": {"eV": 6.02, "percent_on_the_guest": 0}}, "-1": {"nearest_atoms_Å": {"Li": [2.13, 2.51], "Nb": [2.42, 2.57], "O": [2.42, 2.58, 2.65, 2.66]}, "largest_move_of_a_host_atom_Å": 1.53, "the_cell's_moment_μB": 0, "highest_filled_orbital": {"eV": 1.08, "percent_on_the_guest": 25}, "lowest_empty_orbital": {"eV": 6.08, "percent_on_the_guest": 1}}}}}, "structure": {"host": {"relaxed_in": "r²SCAN", "relaxed_by": "our DFT code", "cell": {"a": 5.138, "c": 13.884}, "sites": [["Li", "6a", 0, 0, 0], ["Nb", "6a", 0, 0, 0.2181], ["O", "18b", 0.0448, 0.3435, 0.2812]], "starting_structure": "a measured one from the Crystallography Open Database"}, "defect_in_r²SCAN": {"supercell_vectors_Å": [[-5.138, -8.899, 0.0], [-10.275, 0.0, 0.0], [-5.138, -2.966, -9.256]], "the_16_nearest_atoms_from_the_guest_by_charge_Å": {"+5": [["O", 1.42, 0.02, -0.58], ["O", -0.74, 1.21, -0.58], ["O", -0.68, -1.27, -0.58], ["O", 0.69, -1.5, 1.83], ["O", 0.91, 1.43, 1.8], ["O", -1.65, 0.15, 1.85], ["Li", 0.08, 3.04, 0.81], ["Nb", -2.68, 1.47, 0.96], ["Nb", 2.63, 1.57, 0.93], ["Nb", 0.06, -3.06, 0.96], ["O", 1.6, 2.74, -0.55], ["Nb", 0.01, 0.0, 3.22], ["O", -3.2, 0.07, -0.54], ["O", 1.54, -2.84, -0.55], ["O", -1.67, -0.18, -2.9], ["O", 1.01, -1.38, -2.91]], "+3": [["O", 1.62, 0.05, -0.08], ["O", -0.77, 1.44, -0.01], ["O", -1.08, -2.07, -0.07], ["O", 0.85, 1.32, 2.31], ["O", 0.64, 1.43, -2.4], ["O", 0.6, -1.6, 2.3], ["O", -1.7, 0.01, 2.33], ["O", -1.73, -0.33, -2.35], ["O", 0.92, -1.5, -2.36], ["O", 1.57, 2.7, -0.05], ["Li", -0.04, 2.86, 1.33], ["O", -3.21, -0.08, -0.03], ["Nb", -0.08, -0.14, -3.26], ["Nb", 2.56, 1.43, 1.45], ["O", 1.47, -2.94, -0.04], ["Nb", -2.7, -1.67, -0.98]], "+1": [["O", -0.41, 1.71, 0.05], ["O", -0.23, -2.02, -0.12], ["Nb", -1.99, -1.41, -0.86], ["O", 2.68, 0.01, 0.02], ["O", -1.18, -0.22, -2.44], ["O", -2.78, 0.07, 0.06], ["O", -1.16, 0.17, 2.52], ["Nb", -2.08, 1.46, 1.52], ["Li", -2.02, 1.54, -1.6], ["O", 1.26, 1.51, -2.33], ["O", 1.24, -1.49, 2.38], ["O", 1.43, 1.4, 2.36], ["O", 1.56, -1.4, -2.28], ["Nb", 0.57, -0.06, -3.2], ["Li", 0.57, 2.91, 1.39], ["Nb", 0.7, 3.11, -1.18]], "-1": [["Li", -0.54, 1.54, 1.39], ["Nb", 2.34, -0.48, -0.46], ["Li", -0.43, -1.92, -1.5], ["O", 1.66, -1.34, 1.25], ["O", 1.41, 0.83, -2.0], ["Nb", -0.3, -1.8, 1.83], ["O", -1.53, -0.36, -2.13], ["O", -2.36, 1.23, 0.42], ["O", -2.03, -1.73, 0.45], ["O", 0.63, 2.73, 0.4], ["O", -1.09, -0.28, 2.72], ["Nb", -0.34, 1.05, -2.75], ["Nb", -2.94, -0.37, -0.49], ["O", 1.51, -1.89, -1.83], ["O", 2.89, 1.12, 0.38], ["O", 1.14, 1.25, 2.69]]}}}, "notes": {"on all the methods": ["Charges from +5 to −1 were calculated, in a supercell of 80 atoms whose images lie 10.3 Å apart. There, at one mean-value k-point, away from Γ, VASP relaxed 126 defect structures with PBEsol, and then, with r²SCAN, the best at each charge that the defect held. A relaxation stops, often at its first step in the second functional, once it is predicted to gain under 4 meV more in the first or 8 meV in the second (16 after its first step), and that gain is counted. One that runs out of steps may have up to 50 meV left. The size correction (after Kumagai and Oba) uses a static permittivity of 24 to 40 by axis. Of the structures in PBEsol, 72 began from random places, at charges of +5, +4, +3, +2, +1 and −1, and four of these came to no usable end. Where PBEsol left other forms near the best there, the lowest few were relaxed in r²SCAN too. Last, 15 in PBEsol began from the best structure of a nearby charge, which led to a lower state at a charge of +5. That stage, with its finds carried to nearby charges, lowered the first supercell's own state by 0.49 eV at +5, 0.08 eV at +3, 0.17 eV at +2 and 0.11 eV at +1. Since the first supercell's size can decide between close structures, one more of them, at a charge of −1, was relaxed in r²SCAN in a larger one too. No clearly lower state came of that.", "Only its likeliest places and some random ones were calculated, so a lower one may have been missed.", "A guest that takes a host atom's site, and leaves that atom between the others, can count as this defect too, but the search often misses such forms. The values aren't compared with those of the two as separate defects, which may cost less.", "At a charge of +5 it has in effect taken one Li's site in the first supercell, so the atom without a site is the host's.", "At a charge of +1 and +3 it has pushed one Li so far that it may have taken that atom's site, and left that atom as the interstitial. The two may then cost less apart.", "Only the nearest neighbours are listed, so longer bonds may be left out.", "Every value leaves out spin–orbit coupling, which in r²SCAN narrows the host's gap by 0.04 eV (1%).", "The host was relaxed with its symmetry kept. On a coarser k-mesh that both codes took, VASP's gap with the supercell's PAW files differs from our DFT code's in HSE06 by −0.108 eV (−2.2%), and in DD-RSH-CAM by −0.125 eV (−2.1%). The conduction-band bottom is set by our DFT code's gap, so depths below it from VASP's cells would change by as much against VASP's own.", "DD-RSH-CAM's share of exact exchange comes from the electronic permittivity in r²SCAN, and wasn't made self-consistent. Fitted to the screening in the random-phase approximation on r²SCAN's bands, its inverse range is 1.40 Å⁻¹.", "The search can still miss a lower structure. In 91 settled defects of a random sample, twelve further random starting structures at each charge that they held lowered the least energy at some Fermi level by over 0.1 eV in 11, in r²SCAN's first supercell. The median of those falls was 0.4 eV (17% of the gap), and the largest 1.9 eV. Counting unstable charges too, 27 of 424 states fell by over 0.1 eV. This record's values include no such further random structures.", "At a charge of +5, +3, +2 and +1, the search's last stage replaced its earlier state, for a gain of under 0.5 eV. That earlier state could still be the lower in a larger supercell or a hybrid.", "To scale any error here, 0.1 eV is 2% of this crystal's gap in HSE06. The tests and other runs of ours that the methods' notes cite mostly used earlier builds of the programs."], "on r²SCAN": ["Aligned by the mean electrostatic potential, HSE06's valence-band top lies 0.71 eV below r²SCAN's, and its conduction-band bottom 0.38 eV above r²SCAN's, whose gap is 3.94 eV with the supercell's settings. Unless it is said below, a deep level stays put while those edges move, so its depth changes by that edge's shift.", "With r²SCAN, VASP also relaxed the states that are stable or nearly so in a larger supercell, of 190 atoms whose images lie 13.7 Å apart, and corrected them likewise. That changed their energies by +0.25 eV at +5, +0.24 eV at +4, +0.07 eV at +3, −0.03 eV at +2, −0.09 eV at +1, −0.12 eV at 0 and −0.10 eV at −1. The results include those changes, while the structures are the first cell's. Any other charge takes the change of the nearest one that was repeated. Counting from the valence-band top, the first cell alone gave (+5/+3) at 1.57 eV; (+3/+1) at 2.05 eV; (+1/−1) at 2.79 eV.", "The level (+5/+3) takes more than one electron at once (negative U), and there the charge +4 lies 0.52 eV higher. The level (+3/+1) takes more than one electron at once (negative U), and there the charge +2 lies 0.15 eV higher. The level (+1/−1) takes more than one electron at once (negative U), and there the charge 0 lies 0.54 eV higher.", "At a charge of −1, it has 2 Li at 2.14 to 2.47 Å, 3 Nb at 2.43 to 2.96 Å and 2 O at 2.48 to 2.58 Å, and one O atom has moved 1.6 Å away from it. At a charge of +1, it has 2 O at 1.76 to 2.03 Å, and one Li atom has moved 3.0 Å away from it. At a charge of +3, it has 2 O at 1.63 Å, and one Li atom has moved 3.1 Å away from it. At a charge of +5, it has 3 O at 1.54 Å, and one Li atom has moved 3.1 Å away from it.", "From its element at 0 K, whatever else that would form, it costs 1.20 eV less.", "At a charge of +5 the correction for the cell's size is 1.9 eV. It takes the charge as a point, and hasn't been tested here at so high a charge, so what rests on that state is less sure than usual. The search stops at a charge of +5, though the defect may have more electrons to lose. So a level may be missing, and the formation energy too high where the Fermi level is low.", "Cl₂ is taken as no richer than at 1000 K and 1 bar, and all else is at 0 K. With the Fermi level less than 0.91 eV above the valence-band top its energy is below zero, so it would form until it had pushed the Fermi level back.", "The size correction reaches 1.9 eV in the first supercell, so the energy at a charge of +5 is less sure. In such a compound of Nb, HSE06's gap may be too wide as well as too narrow, and the levels' depths err with it. The edges' error also passes into the formation energies of charged states, and of those with a shallow or localised carrier.", "The chemical potentials rest on energies at 0 K in r²SCAN, by our DFT code, of the elements, the host and any competing phases, each relaxed within its symmetry and searched for lower magnetic states in small cells. Those phases were picked from lists of known and predicted crystals by earlier calculations and learned potentials' estimates, so one may have been missed. Unmeasured cells that seem to be only the host with a little of the guest weren't counted."], "on HSE06": ["Our DFT code then relaxed the perfect cell and seven of the defect's structures in HSE06, on the same lattice. The perfect cell's atoms moved by up to 0.06 Å, which gained 0.96 eV, and the defect's structures were given the same moves beforehand. The valence-band top and the gap of 5.13 eV are HSE06's by our DFT code for the crystal's own cell, whose atoms were relaxed likewise, but on a k-mesh and with its symmetry kept. That widened the gap by 0.10 eV.", "At each structure's end our DFT code searched for a lower electronic state, with the net spin free. The atoms were held in that search, so it can miss a state that is lower only once they have moved. For the states that count it found none more than 0.03 eV lower.", "With r²SCAN, VASP also relaxed the states that are stable or nearly so in a larger supercell, of 190 atoms whose images lie 13.7 Å apart, and corrected them likewise. That changed their energies by +0.25 eV at +5, +0.24 eV at +4, +0.07 eV at +3, −0.03 eV at +2, −0.09 eV at +1, −0.12 eV at 0 and −0.10 eV at −1. HSE06 wasn't run in that cell, and its energies at those charges are given the same changes. Any other charge takes the change of the nearest one that was repeated.", "As the Fermi level rises through the gap, the defect's charge goes from +5 to +3, then +1, then −1. (+5/+3) lies 1.58 eV above the valence-band top and 3.55 eV below the conduction-band bottom. It takes more than one electron at once (negative U), and there the charge +4 lies 0.81 eV higher. (+3/+1) lies 2.03 eV above the valence-band top and 3.10 eV below the conduction-band bottom. It takes more than one electron at once (negative U), and there the charge +2 lies 0.34 eV higher. (+1/−1) lies 2.91 eV above the valence-band top and 2.22 eV below the conduction-band bottom. It takes more than one electron at once (negative U), and there the charge 0 lies 0.57 eV higher.", "Counting from the valence-band top, the study from r²SCAN's energies, in HSE06's gap of 5.03 eV on r²SCAN's structure, has (+5/+3) at 1.48 eV; (+3/+1) at 1.97 eV; (+1/−1) at 2.78 eV.", "At a charge of −1, it has 2 Li at 2.13 to 2.48 Å, 2 Nb at 2.42 to 2.56 Å and 2 O at 2.43 to 2.58 Å, and one O atom has moved 1.6 Å away from it. At a charge of +1, it has 1 O at 1.66 Å, and one Li atom has moved 3.0 Å away from it. At a charge of +3, it has 2 O at 1.60 Å, and one Li atom has moved 3.1 Å away from it. At a charge of +5, it has 3 O at 1.52 Å, and one Li atom has moved 3.1 Å away from it.", "The defect's own relaxation in HSE06 gained 0.33 eV at +5, 0.25 eV at +4, 0.26 eV at +3, 0.15 eV at +2, 0.20 eV at +1, 0.10 eV at 0 and 0.13 eV at −1.", "At a charge of +5 the correction for the cell's size is 0.6 eV. It takes the charge as a point, and hasn't been tested here at so high a charge, so what rests on that state is less sure than usual. The search stops at a charge of +5, though the defect may have more electrons to lose. So a level may be missing where the Fermi level is low.", "In such a compound of Nb, HSE06's gap may be too wide as well as too narrow, and the levels' depths err with it."], "on DD-RSH-CAM": ["Our DFT code then relaxed the perfect cell and seven of the defect's structures in DD-RSH-CAM, on the same lattice. The perfect cell's atoms moved by up to 0.08 Å, which gained 1.75 eV, and the defect's structures were given the same moves beforehand. The valence-band top and the gap of 6.19 eV are DD-RSH-CAM's by our DFT code for the crystal's own cell, whose atoms were relaxed likewise, but on a k-mesh and with its symmetry kept. That widened the gap by 0.16 eV. DD-RSH-CAM's share of exact exchange falls from 100% at short range to 20% at long range, which is the inverse of the crystal's electronic permittivity, and is half way between at 0.3 Å. Where a band edge is made of d levels whose shell isn't full, DD-RSH-CAM's gap can be far too wide: by 1 to 3 eV in the monoxides from MnO to NiO (Liu et al., 2020, J. Phys.: Condens. Matter 32, 015502). In our tests it is 0.7 eV too wide in TiO₂, whose shell is empty, and in LiCoO₂, whose cobalt has no moment, it is 6.5 eV where HSE06 gives 4.2.", "At each structure's end our DFT code searched for a lower electronic state, with the net spin free. The atoms were held in that search, so it can miss a state that is lower only once they have moved. For the states that count it found none more than 0.03 eV lower.", "With r²SCAN, VASP also relaxed the states that are stable or nearly so in a larger supercell, of 190 atoms whose images lie 13.7 Å apart, and corrected them likewise. That changed their energies by +0.25 eV at +5, +0.24 eV at +4, +0.07 eV at +3, −0.03 eV at +2, −0.09 eV at +1, −0.12 eV at 0 and −0.10 eV at −1. DD-RSH-CAM wasn't run in that cell, and its energies at those charges are given the same changes. Any other charge takes the change of the nearest one that was repeated.", "As the Fermi level rises through the gap, the defect's charge goes from +5 to +3, then +1, then −1. (+5/+3) lies 2.31 eV above the valence-band top and 3.89 eV below the conduction-band bottom. It takes more than one electron at once (negative U), and there the charge +4 lies 0.70 eV higher. (+3/+1) lies 2.73 eV above the valence-band top and 3.46 eV below the conduction-band bottom. It takes more than one electron at once (negative U), and there the charge +2 lies 0.39 eV higher. (+1/−1) lies 3.64 eV above the valence-band top and 2.55 eV below the conduction-band bottom. It takes more than one electron at once (negative U), and there the charge 0 lies 0.44 eV higher.", "Counting from the valence-band top, the study from r²SCAN's energies, in HSE06's gap of 5.0 eV, has (+5/+3) at 1.48 eV; (+3/+1) at 1.97 eV; (+1/−1) at 2.78 eV. That puts (+5/+3) 3.55 eV, (+3/+1) 3.06 eV and (+1/−1) 2.25 eV below HSE06's conduction-band bottom.", "At a charge of −1, it has 2 Li at 2.13 to 2.51 Å, 2 Nb at 2.42 to 2.57 Å and 2 O at 2.42 to 2.58 Å, and one O atom has moved 1.5 Å away from it. At a charge of +1, it has 1 O at 1.65 Å, and one Li atom has moved 3.0 Å away from it. At a charge of +3, it has 2 O at 1.57 Å, and one Li atom has moved 3.1 Å away from it. At a charge of +5, it has 3 O at 1.49 Å, and one Li atom has moved 3.1 Å away from it.", "The defect's own relaxation in DD-RSH-CAM gained 0.74 eV at +5, 0.68 eV at +4, 0.54 eV at +3, 0.36 eV at +2, 0.44 eV at +1, 0.17 eV at 0 and 0.27 eV at −1.", "The following capture's numbers are only for information, and aren't settled, since one of its two states isn't counted as stable. At a charge of −1 the defect can capture a hole from the valence-band top, which frees 3.20 eV. The atoms then move, by 3.4 amu^½ Å in mass-weighted distance, and give 1.63 eV to phonons, so the emission peaks at 1.57 eV. Of that relaxation, 0.35 eV is the correction for the cell's size, mostly for the ions' polarisation beyond it. The motion and its forces are only those within the cell. By the forces that set off that motion, the phonons' mean energy is 52 meV, and so the Huang–Rhys factor is 31. That makes the band 0.69 eV wide at half its height in the cold, and 0.79 eV at 300 K. The two states' parabolas cross 0.38 eV up, which is the classical barrier to capture without light. Any error in DD-RSH-CAM's gap passes into these energies. This capture is at the level (0/−1), 3.20 eV above the valence-band top and 3.00 eV below the conduction-band bottom. That isn't among the levels above, since the state at a charge of 0 misses being stable by 0.44 eV where it comes nearest. In that state, with one unpaired electron and 66% of the atoms' spin on one O, it has 2 Li at 2.15 to 2.48 Å, 1 O at 2.18 Å and 2 Nb at 2.43 to 2.65 Å, and one O atom has moved 1.4 Å away from it.", "At a charge of +5 the correction for the cell's size is 0.5 eV. It takes the charge as a point, and hasn't been tested here at so high a charge, so what rests on that state is less sure than usual. The search stops at a charge of +5, though the defect may have more electrons to lose. So a level may be missing where the Fermi level is low."]}, "run_times": ["HSE06 single point, with a search for lower states, in our DFT code (80 atoms): 359 s on 8 vCPUs (AMD EPYC).", "HSE06 relaxation, with a search for lower states, in our DFT code, 8 runs (80 to 81 atoms): 281 to 2,348 s each on 8 vCPUs (AMD EPYC, Intel Xeon).", "HSE06 band edges of the host in our DFT code (10 atoms): 14 s on 16 vCPUs (AMD EPYC).", "HSE06 relaxation of the host's own cell in our DFT code (10 atoms): 31 s on 8 vCPUs (AMD EPYC).", "HSE06 band edges of the host in our DFT code (10 atoms): 104 s on 8 vCPUs (Intel Xeon).", "DD-RSH-CAM single point, with a search for lower states, in our DFT code, 2 runs (80 to 81 atoms): 384 to 1,152 s each on 8 vCPUs (AMD EPYC, Intel Xeon).", "DD-RSH-CAM relaxation, with a search for lower states, in our DFT code, 8 runs (80 to 81 atoms): 386 to 4,028 s each on 8 vCPUs (AMD EPYC, Intel Xeon).", "DD-RSH-CAM band edges of the host in our DFT code (10 atoms): 30 s on 16 vCPUs (AMD EPYC).", "DD-RSH-CAM relaxation of the host's own cell in our DFT code (10 atoms): 57 s on 8 vCPUs (AMD EPYC).", "DD-RSH-CAM band edges of the host in our DFT code (10 atoms): 84 s on 8 vCPUs (Intel Xeon).", "HSE06 single point of a reference in our DFT code (2 atoms): 6 s on 8 vCPUs (AMD EPYC).", "r²SCAN single point, with a search for lower states, in our DFT code, 5 runs (80 to 81 atoms): 29 to 83 s each on 8 vCPUs (AMD EPYC, Intel Xeon).", "r²SCAN single point of a reference in our DFT code (2 atoms): 4 s on 8 vCPUs (AMD EPYC).", "G₀W₀ of the host in our DFT code (10 atoms): 11 s on 16 vCPUs (AMD EPYC).", "G₀W₀ of a doped supercell in our DFT code, 2 runs (81 atoms): 66 to 94 s each on 16 vCPUs (Intel Xeon)."]}